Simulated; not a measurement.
{"formula": "BiSbTe3", "space_group": "P2/m", "property": "a dopant's or impurity's charge states, levels and formation energy", "of": {"defect": "Ge on Sb's site"}, "series": ["Guests on Sb's site in BiSbTe3 (P2/m)", "Ge on Sb's site in different crystals"], "results": {"r²SCAN+rVV10": {"method": {"name": "r²SCAN+rVV10 supercell at one k-point, searched from several starting structures in PBEsol, corrected for its size, and set against HSE06's band edges, with the energies of the states that are stable or nearly so from a larger supercell of 100 atoms at four k-points", "program": "VASP 6.6.1 for the supercells and the alignment of the band edges, and our DFT code for the host's permittivities, gap in HSE06 and competing phases, with our own scripts for the search, the relaxations and the size correction", "known_error": "As it's run here, 23 levels of single acceptors were 0.20 eV from measured ones on average, or 48% of their mean depth, and mostly too deep. It gave no value for 1 more, which may be the harder ones. For impurities of all sorts it missed our pass mark in Ge, since it lacked over a fifth of the levels and it often mistook the change from one guest to another: 29 levels were 24% of the gap off on average, and mostly too high. The tests of the method as it's run here weren't blind: the calculation, and our rules for which values count, were refined after results on those cases had been seen, though nothing was fitted to them. With earlier builds and no larger supercell, a blind test missed our pass mark on 15 acceptors, whose depths were 0.20 eV from measured ones on average (75% of the mean depth), and mostly too large. Formation energies were checked only for 8 interstitial 3d metals in Si, and were 0.43 eV (16%) from measured ones on average, and mostly too low.", "formation_energies": "They are VASP's, all raised by 0.02 eV, which is our DFT code's difference from it on single points at a charge of −1, each with its own elements. That is because VASP's PAW files here are lighter."}, "values": {"host_band_gap_in_HSE06_eV": 0.6, "stable_charges": [0, -1], "transition_levels": [{"charges": "0/-1", "rests_on": "a hydrogen-like model with r²SCAN's band mass", "above_valence_band_eV": 0.0, "below_conduction_band_eV": 0.6, "kind": "shallow acceptor"}], "formation_energy_with_fermi_level_at_valence_band_top_eV": {"0": 0.42, "-1": 0.42}, "formation_energy_with_fermi_level_in_mid_gap_eV": 0.12, "growth_for_these_energies": {"favours_the_defect": "most", "chemical_potentials_from_elements_at_0_K_eV": {"Ge": -0.26, "Sb": -0.33}, "in_equilibrium_with": ["solid Sb₂Te₃ from the Materials Project", "solid BiGeTe₃ (structure by analogy)", "solid Bi₂Te₃ from the Materials Project"]}}, "bader_charges": {"method": "Bader's partition of r²SCAN+rVV10's density in our DFT code, on VASP's structures and spins, in units of e. They are usually much smaller than formal charges.", "by_the_cell's_charge": {"−1": {"guest": 0.43, "atom_that_it_replaces": 0.6, "nearest_neighbours": [{"element": "Te", "count": 6, "mean_charge": -0.5, "in_the_perfect_crystal": -0.48}]}}}, "second_code": {"method": "Our DFT code repeated the stable states in r²SCAN+rVV10 as single points on VASP's structures and spins, with its own PAW files and its own energies of the elements. It then searched each for a lower electronic state, with the spin free and the atoms held. The structures, the band edges, any change in a larger supercell and any hydrogen-like estimate are taken from the first calculation, so those aren't checked.", "formation_energy_from_the_elements_in_mid_gap": {"VASP_eV": 0.16, "dft_eV": 0.18, "difference_as_percent": 11.7}, "search_by_charge": {"−1": "It found no state more than 0.05 eV lower."}}}, "HSE06": {"method": {"name": "HSE06 supercell at one k-point, with the atoms relaxed from where r²SCAN+rVV10 left them after a search in PBEsol, and corrected for its size, with r²SCAN+rVV10's changes of energy in a larger supercell of 100 atoms at four k-points", "program": "Our DFT code, after the semilocal runs in VASP 6.6.1, with our own scripts for the search, the relaxations and the size correction", "known_error": "As it's run here, 22 levels of single acceptors were 0.12 eV from measured ones on average, or 29% of their mean depth. It gave no value for 2 more, which may be the harder ones. For impurities of all sorts it missed our pass mark in Ge, since it lacked over a fifth of the levels and it often mistook the change from one guest to another: 30 levels were 24% of the gap off on average, and mostly too high. The tests of the method as it's run here weren't blind: the calculation, and our rules for which values count, were refined after results on those cases had been seen, though nothing was fitted to them."}, "values": {"host_band_gap_eV": 0.63, "stable_charges": [0, -1], "transition_levels": [{"charges": "0/-1", "rests_on": "a hydrogen-like model with r²SCAN's band mass", "above_valence_band_eV": 0.0, "below_conduction_band_eV": 0.63, "kind": "shallow acceptor"}]}}, "DD-RSH-CAM": {"method": {"name": "DD-RSH-CAM supercell at one k-point, with the atoms relaxed from where r²SCAN+rVV10 left them after a search in PBEsol, and corrected for its size, with r²SCAN+rVV10's changes of energy in a larger supercell of 100 atoms at four k-points", "program": "Our DFT code, after the semilocal runs in VASP 6.6.1, with our own scripts for the search, the relaxations and the size correction", "known_error": "As it's run here, 20 levels of single acceptors were 0.53 eV from measured ones on average, or 122% of their mean depth, and mostly too deep. We count that as a miss. It gave no value for 4 more, which may be the harder ones. For impurities of all sorts it missed our pass mark in Ge, since it lacked over a fifth of the levels and it often mistook the change from one guest to another: 30 levels were 23% of the gap off on average, and mostly too high. The tests of the method as it's run here weren't blind: the calculation, and our rules for which values count, were refined after results on those cases had been seen, though nothing was fitted to them."}, "values": {"host_band_gap_eV": 0.47, "stable_charges": [0, -1], "transition_levels": [{"charges": "0/-1", "rests_on": "a hydrogen-like model with r²SCAN's band mass", "above_valence_band_eV": 0.0, "below_conduction_band_eV": 0.47, "kind": "shallow acceptor"}]}}}, "agreement": "The functionals r²SCAN+rVV10, HSE06 and DD-RSH-CAM agree that this defect can turn negative (an acceptor level), and that it is stable at a charge of 0 and −1. A level counts here however deep it is, and needn't dope the crystal. The one level that can be compared is (0/−1): r²SCAN+rVV10, HSE06 and DD-RSH-CAM make it shallow by the same hydrogen-like model, and differ by under 1% of the gap. These results aren't independent: the hybrids start from r²SCAN+rVV10's structures and spins, or from each other's, and try no other charge, and r²SCAN+rVV10 takes HSE06's band edges.", "formation_energy_from_the_elements_in_mid_gap": {"about": "The guest comes from its element at 0 K, and any atom that it replaces returns to its own, so no compound limits their chemical potentials. The Fermi level is in the middle of HSE06's gap, and each method has its own lowest charge there. The elements have r²SCAN's structures and magnetic orders in each method, but for weak moments and moves worth under 0.05 eV, and any change that r²SCAN found in a larger supercell is added in each. Unless it's noted otherwise, the r²SCAN and rev-vdW-DF2 values are VASP's, shifted by our DFT code's difference from it on single points in r²SCAN. The HSE06 value comes from the same code and supercells as its levels, with no dispersion forces. The rev-vdW-DF2 value comes from single points in VASP on r²SCAN's structures and spins, at each charge within 0.5 eV of the lowest in r²SCAN. HSE06's and rev-vdW-DF2's formation energies haven't been checked against measurements.", "r²SCAN+rVV10": {"program": "VASP, shifted towards our DFT code", "charge": -1, "energy_eV": 0.18}, "HSE06": {"program": "our DFT code", "charge": -1, "energy_eV": 0.12, "by_charge_with_fermi_level_at_valence_band_top_eV": {"−1": 0.44}}, "rev-vdW-DF2": {"program": "VASP, shifted towards our DFT code", "charge": -1, "energy_eV": -0.01}, "agreement": {"on_the_sign": "too near zero to tell", "spread_eV": 0.19, "spread_as_percent_of_the_mean_size": 184}}, "explaining_quantities": {"about": "These are for the first supercell, and the charges that came out stable, except those whose energy is only an estimate. Each functional relaxes from the last one's structure, and stops once it's predicted to gain under 8 meV more (16 in r²SCAN, after its first step), so distances may be a few hundredths of an Å off its own minimum, or still the last one's. One k-point can split bonds that should be equal, by as much as 6% for a soft centre in a narrow gap, and so a splitting of that size doesn't show a real distortion. A guest's move off its site may be false too. Orbitals are Kohn–Sham ones at the supercell's one k-point, which misses the band edges, and count from that functional's own valence-band top with no correction for the cell's charge, so they aren't transition levels. The nearest atoms needn't all be bonded.", "host_band_edges_on_r²SCAN+rVV10's_structure_with_the_mean_potentials_aligned": {"r²SCAN+rVV10": {"valence_band_top_eV": 0.0, "conduction_band_bottom_eV": 0.44}, "HSE06": {"valence_band_top_eV": -0.16, "conduction_band_bottom_eV": 0.44}}, "host_static_permittivity_in_r²SCAN_principal_values": [27.1, 157.0, 159.9], "r²SCAN+rVV10": {"moments_and_shares": "within VASP's atomic spheres", "nearest_atoms_of_the_replaced_atom_Å": {"Te": [2.98, 3.01, 3.02, 3.19, 3.2, 3.22]}, "by_charge": {"-1": {"no_atom_moved_in_this_functional": true, "nearest_atoms_Å": {"Te": [2.87, 2.91, 2.91, 3.16, 3.2, 3.21]}, "guest_off_its_site_Å": 0.02, "largest_move_of_a_host_atom_Å": 0.11, "the_cell's_moment_μB": 0, "highest_filled_orbital": {"eV": -0.2, "percent_on_the_guest": 3}, "lowest_empty_orbital": {"eV": 0.66, "percent_on_the_guest": 2}}}}, "HSE06": {"moments_and_shares": "Hirshfeld's and Voronoi's, in our DFT code", "nearest_atoms_of_the_replaced_atom_Å": {"Te": [2.96, 2.99, 3.0, 3.18, 3.2, 3.21]}, "by_charge": {"-1": {"nearest_atoms_Å": {"Te": [2.87, 2.9, 2.91, 3.18, 3.22, 3.23]}, "guest_off_its_site_Å": 0.03, "largest_move_of_a_host_atom_Å": 0.08, "the_cell's_moment_μB": 0, "highest_filled_orbital": {"eV": -0.2, "percent_on_the_guest": 2}, "lowest_empty_orbital": {"eV": 0.92, "percent_on_the_guest": 2}}}}, "DD-RSH-CAM": {"moments_and_shares": "Hirshfeld's and Voronoi's, in our DFT code", "nearest_atoms_of_the_replaced_atom_Å": {"Te": [2.97, 3.0, 3.01, 3.19, 3.2, 3.22]}, "by_charge": {"-1": {"nearest_atoms_Å": {"Te": [2.88, 2.91, 2.92, 3.18, 3.22, 3.22]}, "guest_off_its_site_Å": 0.03, "largest_move_of_a_host_atom_Å": 0.09, "the_cell's_moment_μB": 0, "highest_filled_orbital": {"eV": -0.21, "percent_on_the_guest": 3}, "lowest_empty_orbital": {"eV": 0.75, "percent_on_the_guest": 2}}}}}, "structure": {"host": {"relaxed_in": "r²SCAN+rVV10", "relaxed_by": "our DFT code", "cell": {"a": 7.526, "b": 4.339, "c": 10.692, "beta": 103.61}, "sites": [["Bi", "2m", 0.3967, 0, 0.1951], ["Sb", "2n", 0.1013, 0.5, 0.8084], ["Te", "1a", 0, 0, 0], ["Te", "1e", 0.5, 0.5, 0], ["Te", "2m", 0.2064, 0, 0.646], ["Te", "2n", 0.2771, 0.5, 0.3604]], "starting_structure": "an ordered model of a disordered alloy, made by putting other elements into a structure from the Materials Project or the Crystallography Open Database and relaxing it with the learned potential PET-OMat"}, "defect_in_r²SCAN+rVV10": {"supercell_vectors_Å": [[-7.526, 8.678, 0.004], [5.016, 4.339, 10.388], [2.51, 8.678, -10.393]], "the_16_nearest_atoms_from_the_guest_by_charge_Å": {"-1": [["Te", 1.14, -2.06, -1.64], ["Te", -2.37, 0.01, -1.69], ["Te", 1.14, 2.13, -1.63], ["Te", -1.23, -2.12, 2.0], ["Te", 2.5, 0.03, 1.99], ["Te", -1.22, 2.18, 2.02], ["Bi", -3.7, -2.13, -0.03], ["Bi", -3.71, 2.15, -0.04], ["Sb", 0.02, -4.29, 0.0], ["Sb", 0.0, 4.31, 0.0], ["Bi", 3.75, 2.17, -0.03], ["Bi", 3.76, -2.15, -0.04], ["Sb", -2.46, 0.03, 3.98], ["Bi", 1.29, -2.13, 4.03], ["Bi", 1.27, 2.2, 4.04], ["Te", 2.49, 0.03, -4.62]]}}}, "notes": {"on all the methods": ["Charges from +1 to −1 were calculated, in a supercell of 50 atoms whose images lie 11.5 Å apart. There, at one mean-value k-point, away from Γ, VASP relaxed 23 defect structures with PBEsol, and then, with r²SCAN+rVV10, the best at each charge that the defect held. A relaxation stops, often at its first step in the second functional, once it is predicted to gain under 4 meV more in the first or 8 meV in the second (16 after its first step), and that gain is counted. One that runs out of steps may have up to 50 meV left. The size correction (after Kumagai and Oba) uses a static permittivity of 27 to 160 by axis. Across a direct gap of only 0.47 eV that permittivity may be too large, and so the correction too small. It may also be unconverged. Of the structures in PBEsol, 4 began from random distortions, at a charge of −1. Where PBEsol left other forms near the best there, the lowest few were relaxed in r²SCAN+rVV10 too. That stage found no clearly lower state that is counted.", "Only the nearest neighbours are listed, so longer bonds may be left out.", "Every value leaves out spin–orbit coupling, which in r²SCAN+rVV10 narrows the host's gap by 0.35 eV (78%).", "The host was relaxed with its symmetry kept. On a coarser k-mesh that both codes took, VASP's gap with the supercell's PAW files differs from our DFT code's in HSE06 by −0.069 eV (−11.4%), and in DD-RSH-CAM by −0.055 eV (−11.9%). The conduction-band bottom is set by our DFT code's gap, so depths below it from VASP's cells would change by as much against VASP's own.", "DD-RSH-CAM's share of exact exchange comes from the electronic permittivity in r²SCAN, and wasn't made self-consistent. Fitted to the screening in the random-phase approximation on r²SCAN's bands, its inverse range is 1.17 Å⁻¹.", "Spin–orbit coupling closes the host's gap in r²SCAN, or nearly does, and may invert its bands, so that gap's change may understate how far the edges move.", "The search can still miss a lower structure. In 91 settled defects of a random sample, twelve further random starting structures at each charge that they held lowered the least energy at some Fermi level by over 0.1 eV in 11, in r²SCAN's first supercell. The median of those falls was 0.4 eV (17% of the gap), and the largest 1.9 eV. Counting unstable charges too, 27 of 424 states fell by over 0.1 eV. This record's values include no such further random structures.", "To scale any error here, 0.1 eV is 17% of this crystal's gap in HSE06. The tests and other runs of ours that the methods' notes cite mostly used earlier builds of the programs."], "on r²SCAN+rVV10": ["Aligned by the mean electrostatic potential, HSE06's valence-band top lies 0.16 eV below r²SCAN+rVV10's, and its conduction-band bottom 0.01 eV above r²SCAN+rVV10's, whose gap is 0.44 eV with the supercell's settings. Unless it is said below, a deep level stays put while those edges move, so its depth changes by that edge's shift.", "With r²SCAN+rVV10, VASP also relaxed the states that are stable or nearly so in a larger supercell, of 100 atoms whose images lie 15.1 Å apart, and corrected them likewise. That changed their energies by +0.02 eV at −1. In that cell they and the perfect crystal were last relaxed with four k-points in place of one, which by itself changed their energies by up to 0.01 eV. The results include those changes, while the structures are the first cell's. Any other charge takes the change of the nearest one that was repeated. Counting from the valence-band top, the first cell alone gave (0/−1) shallow, under 0.01 eV from the valence-band top by a hydrogen-like model.", "The level (0/−1) is shallow: no deeper state of its hole was found by a search that began in PBEsol, and a hydrogen-like model with a calculated band mass of 0.17 free-electron masses binds it by under 0.01 eV.", "At a charge of −1, it has 6 Te at 2.87 to 3.21 Å, where Sb had 6 Te at 2.99 to 3.21 Å.", "These energies put the crystal 2 meV per atom above its competing phases of other formulas, which is within the functional's error, so it is taken as level with them, which narrows the chemical potentials' range or fixes them.", "With the Fermi level less than 0.19 eV below the conduction-band bottom its energy is below zero, so it would form until it had pushed the Fermi level back.", "The chemical potentials rest on energies at 0 K in r²SCAN+rVV10, by our DFT code, of the elements, the host and any competing phases, each relaxed within its symmetry and searched for lower magnetic states in small cells. Those phases were picked from lists of known and predicted crystals by earlier calculations and learned potentials' estimates, so one may have been missed. Unmeasured cells that seem to be only the host with a little of the guest weren't counted.", "The formation energy depends only on the difference between the two chemical potentials, and other pairs may give the same.", "The potentials depend on a compound of which our lists have no measured structure. If it isn't really so stable, the defect would usually cost less."], "on HSE06": ["Our DFT code then relaxed the perfect cell and two of the defect's structures in HSE06, on the same lattice but without dispersion forces. The perfect cell's atoms moved by up to 0.05 Å, which gained 0.05 eV, and the defect's structures were given the same moves beforehand. The valence-band top and the gap of 0.63 eV are HSE06's by our DFT code for the crystal's own cell, whose atoms were relaxed likewise, but on a k-mesh and with its symmetry kept. That widened the gap by 0.03 eV.", "At each structure's end our DFT code searched for a lower electronic state, with the net spin free. The atoms were held in that search, so it can miss a state that is lower only once they have moved. For the states that count it found none more than 0.03 eV lower.", "With r²SCAN+rVV10, VASP also relaxed the states that are stable or nearly so in a larger supercell, of 100 atoms whose images lie 15.1 Å apart, and corrected them likewise. That changed their energies by +0.02 eV at −1. In that cell they and the perfect crystal were last relaxed with four k-points in place of one, which by itself changed their energies by up to 0.01 eV. HSE06 wasn't run in that cell, and its energies at those charges are given the same changes. Any other charge takes the change of the nearest one that was repeated.", "As the Fermi level rises through the gap, the defect's charge goes from 0 to −1. (0/−1) is shallow: no deeper state of its hole was found, and a hydrogen-like model with a calculated band mass of 0.17 free-electron masses binds it by under 0.01 eV. No positive state was found to be stable in the gap.", "Counting from the valence-band top, the study from r²SCAN+rVV10's energies, in HSE06's gap of 0.60 eV on r²SCAN's structure, has (0/−1) shallow, under 0.01 eV from the valence-band top by a hydrogen-like model.", "At a charge of −1, it has 6 Te at 2.87 to 3.23 Å, where Sb had 6 Te at 2.96 to 3.20 Å.", "In HSE06 some of the charge is in a band at a charge of 0, so that state is left out.", "The defect's own relaxation in HSE06 gained 0.01 eV at −1.", "These further numbers aren't settled. A state at a charge of 0 isn't counted, since some of the charge is in a band. If it is counted, then by HSE06's own states, at 0 and −1, (0/−1) lies 0.09 eV inside the valence band. The energy of so spread a hole depends on the cell. At its one k-point, the perfect crystal's highest filled level lies 0.21 eV below the valence-band top, and the hole gains up to 0.08 eV by exchange with itself.", "A shallow level's depth isn't the hybrid's own, since the model takes the mass and permittivity that the study in r²SCAN used."], "on DD-RSH-CAM": ["Our DFT code then relaxed the perfect cell and two of the defect's structures in DD-RSH-CAM, on the same lattice but without dispersion forces. The perfect cell's atoms moved by up to 0.02 Å, which gained 0.00 eV, and the defect's structures were given the same moves beforehand. The valence-band top and the gap of 0.47 eV are DD-RSH-CAM's by our DFT code for the crystal's own cell, whose atoms were relaxed likewise, but on a k-mesh and with its symmetry kept. That widened the gap by 0.01 eV. DD-RSH-CAM's share of exact exchange falls from 100% at short range to 3% at long range, which is the inverse of the crystal's electronic permittivity, and is half way between at 0.4 Å.", "At each structure's end our DFT code searched for a lower electronic state, with the net spin free. The atoms were held in that search, so it can miss a state that is lower only once they have moved. For the states that count it found none more than 0.03 eV lower.", "With r²SCAN+rVV10, VASP also relaxed the states that are stable or nearly so in a larger supercell, of 100 atoms whose images lie 15.1 Å apart, and corrected them likewise. That changed their energies by +0.02 eV at −1. In that cell they and the perfect crystal were last relaxed with four k-points in place of one, which by itself changed their energies by up to 0.01 eV. DD-RSH-CAM wasn't run in that cell, and its energies at those charges are given the same changes. Any other charge takes the change of the nearest one that was repeated.", "As the Fermi level rises through the gap, the defect's charge goes from 0 to −1. (0/−1) is shallow: no deeper state of its hole was found, and a hydrogen-like model with a calculated band mass of 0.17 free-electron masses binds it by under 0.01 eV. No positive state was found to be stable in the gap.", "Counting from the valence-band top, the study from r²SCAN+rVV10's energies, in HSE06's gap of 0.6 eV, has (0/−1) shallow, under 0.01 eV from the valence-band top by a hydrogen-like model.", "At a charge of −1, it has 6 Te at 2.88 to 3.22 Å, where Sb had 6 Te at 2.98 to 3.21 Å.", "In DD-RSH-CAM some of the charge is in a band at a charge of 0, so that state is left out.", "The defect's own relaxation in DD-RSH-CAM gained 0.01 eV at −1.", "These further numbers aren't settled. A state at a charge of 0 isn't counted, since some of the charge is in a band. If it is counted, then by DD-RSH-CAM's own states, at 0 and −1, (0/−1) lies 0.12 eV inside the valence band. The energy of so spread a hole depends on the cell. At its one k-point, the perfect crystal's highest filled level lies 0.23 eV below the valence-band top, and the hole gains up to 0.06 eV by exchange with itself.", "A shallow level's depth isn't the hybrid's own, since the model takes the mass and permittivity that the study in r²SCAN used."]}, "run_times": ["HSE06 single point, with a search for lower states, in our DFT code (50 atoms): 13 s on one H100.", "HSE06 relaxation, with a search for lower states, in our DFT code, 3 runs (50 atoms): 161 to 1,592 s each on 8 vCPUs (AMD EPYC, Intel Xeon).", "HSE06 band edges of the host in our DFT code (10 atoms): 12 s on 16 vCPUs (AMD EPYC).", "HSE06 relaxation of the host's own cell in our DFT code (10 atoms): 47 s on 8 vCPUs (AMD EPYC).", "HSE06 band edges of the host in our DFT code (10 atoms): 24 s on 8 vCPUs (AMD EPYC).", "DD-RSH-CAM single point, with a search for lower states, in our DFT code (50 atoms): 219 s on 8 vCPUs (AMD EPYC).", "DD-RSH-CAM relaxation, with a search for lower states, in our DFT code, 3 runs (50 atoms): 155 to 782 s each on 8 vCPUs (AMD EPYC, Intel Xeon).", "DD-RSH-CAM band edges of the host in our DFT code (10 atoms): 14 s on 16 vCPUs (AMD EPYC).", "DD-RSH-CAM relaxation of the host's own cell in our DFT code (10 atoms): 58 s on 8 vCPUs (AMD EPYC).", "DD-RSH-CAM band edges of the host in our DFT code (10 atoms): 74 s on 8 vCPUs (Intel Xeon).", "HSE06 single point of a reference in our DFT code, 2 runs (2 atoms): 16 to 18 s each on 8 vCPUs (AMD EPYC).", "r²SCAN+rVV10 single point, with a search for lower states, in our DFT code, 2 runs (50 atoms): 58 to 180 s each on 8 vCPUs (AMD EPYC, Intel Xeon).", "r²SCAN+rVV10 single point of a reference in our DFT code, 2 runs (2 atoms): 5 s each on 8 vCPUs (Intel Xeon)."]}